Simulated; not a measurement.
{"formula": "Ra2MgAs2", "space_group": "Ibam", "property": "relaxed structure and formation energy", "method": {"name": "r²SCAN+rVV10", "program": "dft", "known_error": "On compounds with a large volume per atom in our tests, it missed measured formation enthalpies by 0.06 eV per atom and volumes by 1.7% on average."}, "notes": ["A learned potential took the relaxation's first steps, and DFT finished it. No distortion of lower symmetry was looked for, except any that an order of spins or orbitals brings, so the crystal may be unstable against one.", "The values with spin–orbit coupling rest on a further run, with no atom moved. All the others leave it out.", "The hull is built from a list of measured and predicted phases of these elements, in the same method. Most of those were relaxed by a learned potential and then loosely by DFT, which in a few left the potential's cell as it was.", "The formation energy is relative to bcc Ra, hcp Mg and grey As.", "Our list of phases has no other structure of this formula, so none was compared.", "Nearly all the compounds of Ra from which the hull is built are copies of like elements' compounds, so a missing competing phase is likelier than usual.", "Radium has no stable isotope, so this crystal is radioactive."], "caution": "Some of these results are doubtful; see the notes after them.", "values": {"formation_energy_eV_per_atom": -1.163, "energy_above_hull_meV_per_atom": 0, "cohesive_energy_eV_per_atom": 3.42, "band_gap_eV": 1.0, "gap_is_direct": true, "least_direct_gap_eV": 1.0, "density_g_per_cm3": 6.15, "volume_Å3_per_atom": 33.8, "magnetic_order": "none", "formation_energy_with_spin_orbit_eV_per_atom": -1.166, "band_gap_with_spin_orbit_eV": 1.01, "least_direct_gap_with_spin_orbit_eV": 1.01, "dimensions_of_bonding": 3, "is_polar": false, "nearest_neighbours_Å": {"Mg–As": 2.69, "Ra–As": 3.44}, "neighbours": {"Ra": "6 As at 3.44 to 3.87 Å and 2 Mg at 3.50 Å [RaAs₆ octahedron, uneven bonds, angles 69 to 103°]", "Mg": "4 As at 2.69 Å [MgAs₄ tetrahedron, angles 103 to 113°]", "As": "2 Mg at 2.69 Å (77° apart) and 6 Ra at 3.44 to 3.87 Å"}, "shortest_distances_of_other_pairs_Å": {"Mg–Mg": 3.37}, "lowest_mixture_of_other_formulas": [{"formula": "Ra3As2", "space_group": "I-42d", "share_of_atoms": 0.5, "formation_energy_eV_per_atom": -1.184, "structure_is_by_analogy": true}, {"formula": "RaMg2As2", "space_group": "P-3m1", "share_of_atoms": 0.5, "formation_energy_eV_per_atom": -1.082, "structure_is_by_analogy": true}], "energy_above_that_mixture_meV_per_atom": -30}, "structure": {"cell": {"a": 7.274, "b": 13.795, "c": 6.738}, "sites": [["Ra", "8j", 0.1769, 0.3565, 0], ["Mg", "4a", 0, 0, 0.25], ["As", "8j", 0.2051, 0.1073, 0]], "relaxed_in": "r²SCAN+rVV10", "before_relaxation": {"source": "a guess, made by putting other elements into another crystal's structure, with its cell estimated from like compounds, by learned potentials and a fit to DFT's volumes", "space_group": "Ibam", "cell": {"a": 7.386, "b": 13.958, "c": 6.89}, "sites": [["Ra", "8j", 0.1742, 0.3587, 0], ["Mg", "4a", 0, 0, 0.25], ["As", "8j", 0.2005, 0.1077, 0]]}}, "notes_on_the_results": {"notes": ["Through its 6 As, Ra shares faces with 2 Mg, edges with 12 Ra, and corners with 6 Ra (Ra–As–Ra 147 to 169°) and 6 Mg. Through its 4 As, Mg shares faces with 4 Ra, edges with 2 Mg, and corners with 12 Ra.", "The relaxed crystal is itself among the listed phases, one built by analogy with a form of Ba₂ZnAs₂.", "No moments survive from a start with parallel spins.", "The band gap is direct, at the zone-boundary point k = (0, 1, 0). Here k is in the reciprocal axes of the conventional cell.", "At its size, the gap in r²SCAN+rVV10 is typically 20 to 40% too narrow, by our tests, and can be under half the real one."]}, "run_times": {"relaxation_and_ground_state": ["The learned potential PET-MAD, first guess at the structure, which DFT may not use (10 atoms): 10 s on 4 vCPUs (AMD EPYC).", "r²SCAN+rVV10 single point, 3 runs (10 atoms): from 45 s (16 k-points) to 1.9 min (32 k-points, spin-polarised) on 4 vCPUs (Intel Xeon), summing to 3.5 min.", "r²SCAN+rVV10 relaxation (10 atoms, 72 k-points, 8 steps): 81 s on 16 vCPUs (Intel Xeon).", "r²SCAN+rVV10 single point with band energies (10 atoms, 32 k-points, bands at 62 k-points): 26 s on 16 vCPUs (Intel Xeon).", "r²SCAN+rVV10 single point with band energies, 2 runs (10 atoms, 32 k-points): 55 s (bands at 14 k-points) and 56 s (bands at 11 k-points) on 4 vCPUs (Intel Xeon).", "r²SCAN+rVV10+SOC single point with band energies (10 atoms, 16 k-points, bands at 9 k-points): 55 s on 16 vCPUs (Intel Xeon).", "Together these used 65 vCPU-minutes."]}}